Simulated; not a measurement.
{"formula": "Hg3Se2Cl2", "space_group": "I2_13", "property": "point defect", "of": {"defect": "Cl vacancy"}, "method": {"name": "r²SCAN+rVV10 supercell at one k-point, searched from several starting structures in PBEsol, corrected for its size, and set against HSE06's band edges", "program": "VASP 6.6.1, with our DFT code for the band edges and the permittivity, and pydefect 0.10.1 for the correction", "known_error": "Seven anion vacancies' levels were 0.6 eV from measured ones on average; formation energies were 0.5 eV off for Schottky and Frenkel pairs, nearly all in halides, and a like calculation of neutral oxygen vacancies was 0.8 eV off."}, "notes": ["Charges from +1 to −1 were calculated, in a supercell of 56 atoms whose images lie 12.8 Å apart. There, at one mean-value k-point, away from Γ, VASP relaxed eight defect structures with PBEsol, and then, with r²SCAN+rVV10, the best at each charge that the defect held. A relaxation stops, often at its first step in the second functional, once it is predicted to gain under 4 meV more in the first or 8 meV in the second, and that gain is counted. One that runs out of steps may have up to 50 meV left. The size correction (after Kumagai and Oba) uses a static permittivity of 14.2.", "The remaining notes are on the crystal's structure and ground state.", "The gap in r²SCAN+rVV10 is typically 20 to 30% too narrow, by our tests."], "caution": "Some of these results are doubtful; see the notes after them.", "structure": {"cell": {"a": 9.058}, "sites": [["Hg", "12b", 0.3084, 0, 0.25], ["Se", "8a", 0.2768, 0.2768, 0.2768], ["Cl", "8a", 0.0189, 0.0189, 0.0189]], "relaxed_in": "r²SCAN+rVV10", "starting_structure": "a measured one from the Crystallography Open Database"}, "values": {"host_band_gap_eV": 2.89, "stable_charges": [1, -1], "transition_levels": [{"charges": "+1/-1", "above_valence_band_eV": 2.16, "below_conduction_band_eV": 0.73}], "formation_energy_with_fermi_level_at_valence_band_top_eV": {"+1": -1.33, "-1": 2.99}, "formation_energy_with_fermi_level_in_mid_gap_eV": 0.11, "growth_for_these_energies": {"favours_the_defect": "most", "chemical_potentials_from_elements_at_0_K_eV": {"Cl": -1.55}, "in_equilibrium_with": ["elemental Hg", "solid HgSe from the Materials Project"]}, "opposite_growth": {"chemical_potentials_from_elements_at_0_K_eV": {"Cl": -1.2}, "in_equilibrium_with": ["Cl₂ gas at 1000 K and 1 bar"], "adds_to_formation_energy_eV": 0.35}}, "ground_state": {"method": "r²SCAN+rVV10", "program": "our DFT code", "energy_above_hull_meV_per_atom": 0, "magnetic_order": "none"}, "notes_on_the_results": {"notes": ["Aligned by the mean electrostatic potential, HSE06's valence-band top lies 0.39 eV below r²SCAN+rVV10's, and its conduction-band bottom 0.28 eV above r²SCAN+rVV10's, whose gap is 2.21 eV with the supercell's settings. These values leave out spin–orbit coupling, which narrows the ground state's gap by 0.02 eV. Unless it is said below, a deep level stays put while those edges move, so its depth changes by that edge's shift.", "The level (+1/−1) takes more than one electron at once (negative U), and there the charge 0 lies 0.36 eV higher with its electron self-trapped (and its self-interaction taken out).", "At a charge of +1, its 6 nearest Hg (at first 2.90 to 3.36 Å away) move by up to 0.3 Å outwards. At a charge of −1, one Hg atom nearby moves 1.3 Å towards the site, and then has 1 Hg at 2.68 Å and 2 Se at 2.70 to 2.91 Å, while one other Hg atom moves 1.1 Å towards the site.", "The following capture's numbers are only for information, and aren't settled, since one of its two states is never stable. At a charge of 0 the defect can capture a hole from the valence-band top, which frees 2.52 eV. The atoms then move, by 16.4 amu^½ Å in mass-weighted distance, and give 1.24 eV to phonons, so the emission peaks at 1.28 eV. Of that relaxation, 0.16 eV is the correction for the cell's size, mostly for the ions' polarisation beyond it. The motion and its forces are only those within the cell. By the forces that set off that motion, the phonons' mean energy is 10 meV, and so the Huang–Rhys factor is 122. That makes the band 0.26 eV wide at half its height in the cold, and 0.60 eV at 300 K. The two states' parabolas cross 0.33 eV up, which is the classical barrier to capture without light. Any error in HSE06's gap passes into these energies. This capture is at the level (+1/0), 2.52 eV above the valence-band top and 0.37 eV below the conduction-band bottom. That isn't among the levels above, since the state at a charge of 0 misses being stable by 0.36 eV where it comes nearest. In that state the electron traps itself. 36% of its orbital is on one Hg, with 44% in all on two Se nearby. The Hg's 2 bonds to Se, of 2.54 Å, lengthen by between 0.30 and 0.33 Å, and its bond to Cl, of 2.85 Å, lengthens by 0.33 Å. The Hg moves 1.01 Å out of the plane of those three.", "With the Fermi level at the valence-band top, the formation energy is 1.19 eV at a charge of 0. By these runs that charge is never stable.", "Cl₂ is taken as no richer than at 1000 K and 1 bar, and all else is at 0 K. With the Fermi level less than 1.33 eV above the valence-band top its energy is below zero, so it would form until it had pushed the Fermi level back.", "Only the nearest neighbours are listed, so longer bonds may be left out. HSE06 often makes so wide a gap too narrow, by a few tenths of an eV or, in the widest, by over 2 eV, so levels may lie further from one edge or both than is given, and one just inside the true gap may be missed. The edges' error also passes into the formation energies of charged states, and of those with a shallow or localised carrier."]}, "run_times": {"this_property": ["Our DFT code, r²SCAN single point, 2 runs (14 atoms): 10 s (3×3×3 k-mesh) and 23 s (5×5×5 k-mesh) on 4 vCPUs (Intel Xeon).", "Our DFT code, r²SCAN single point with band energies, 2 runs (14 atoms, 3×3×3 k-mesh): 20 s (bands at 9 k-points) and 23 s (bands at 22 k-points) on 4 vCPUs (Intel Xeon).", "Our DFT code, HSE06 single point with band energies (14 atoms, 3×3×3 k-mesh, bands at 1 k-point): 30 s on 16 vCPUs (AMD EPYC).", "Our DFT code, r²SCAN single point with band energies (14 atoms, 4×4×4 k-mesh, bands at 4 k-points): 19 s on 4 vCPUs (Intel Xeon).", "Our DFT code, r²SCAN DFPT Γ-point phonons, permittivity and Born charges with their ground state (14 atoms, 4×4×4 k-mesh, further k-points of its own for the field's response): 45 s on 16 vCPUs (AMD EPYC).", "pydefect, finite-size charge corrections, 14 runs: 2 to 3 s each on 4 vCPUs, summing to 30 s.", "Its runs, timed or not, include those on the perfect crystal, and any on an element, but not those behind its hull of competing phases."]}}